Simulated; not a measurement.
{"formula": "Si", "space_group": "Fd-3m", "property": "point defect", "of": {"defect": "interstitial Li"}, "method": {"name": "r²SCAN supercell at one k-point, searched from several starting structures in PBEsol, corrected for its size, and set against HSE06's band edges, with the energies of the states that are stable or nearly so from a larger supercell of 128 atoms", "program": "VASP 6.6.1, with our DFT code for the band edges and the permittivity, and pydefect 0.10.1 for the correction", "known_error": "This sort of defect wasn't checked systematically, but donors' levels deeper than 0.1 eV were 0.4 eV from measured ones on average, and anion vacancies' 0.6 eV; formation energies were 0.5 eV off for Schottky and Frenkel pairs, nearly all in halides, and a like calculation of neutral oxygen vacancies was 0.8 eV off; those tests had no larger supercell."}, "notes": ["Charges from +1 to −1 were calculated, in a supercell of 54 atoms whose images lie 11.5 Å apart. There, at one mean-value k-point, away from Γ, VASP relaxed five defect structures with PBEsol, and then, with r²SCAN, the best at each charge that the defect held. A relaxation stops, often at its first step in the second functional, once it is predicted to gain under 4 meV more in the first or 8 meV in the second, and that gain is counted. One that runs out of steps may have up to 50 meV left. The size correction (after Kumagai and Oba) uses a static permittivity of 11.7.", "Only the nearest neighbours are listed, so longer bonds may be left out."], "structure": {"origin_choice": 2, "cell": {"a": 5.444}, "sites": [["Si", "8a", 0.125, 0.125, 0.125]], "relaxed_in": "r²SCAN", "starting_structure": "a measured one from the Crystallography Open Database"}, "values": {"host_band_gap_eV": 1.15, "stable_charges": [1, 0], "transition_levels": [{"charges": "+1/0", "above_valence_band_eV": 1.12, "below_conduction_band_eV": 0.03, "kind": "shallow donor"}], "formation_energy_with_fermi_level_at_valence_band_top_eV": {"+1": -0.21, "0": 0.91}, "formation_energy_with_fermi_level_in_mid_gap_eV": 0.36, "growth_for_these_energies": {"favours_the_defect": "most", "chemical_potentials_from_elements_at_0_K_eV": {"Li": -0.41}, "in_equilibrium_with": ["solid LiSi from the Materials Project"]}}, "measured": ["Measured on Si (Fd-3m): defect level below the conduction band 0.034 eV (for Li, donor, interstitial).", "Measured on Si (Fd-3m): defect level below the conduction band 31 meV (for Li, donor, interstitial).", "Measured on Si (Fd-3m): defect level below the conduction band 0.03381 eV (for Li, donor, interstitial).", "Measured on Si (Fd-3m): defect level below the conduction band 0.029 eV (for Li, donor, interstitial, ion-implanted, annealed 410 C)."], "ground_state": {"method": "r²SCAN", "program": "our DFT code", "energy_above_hull_meV_per_atom": 0, "magnetic_order": "none"}, "notes_on_the_results": {"notes": ["Aligned by the mean electrostatic potential, HSE06's valence-band top lies 0.27 eV below r²SCAN's, and its conduction-band bottom 0.09 eV above r²SCAN's, whose gap is 0.79 eV with the supercell's settings. Unless it is said below, a deep level stays put while those edges move, so its depth changes by that edge's shift.", "With r²SCAN, VASP also relaxed the states that are stable or nearly so in a larger supercell, of 128 atoms whose images lie 15.4 Å apart, and corrected them likewise. That changed their energies by −0.01 eV at +1. The results include those changes, while the structures and any other state's energy are the first cell's. Counting from the valence-band top, the first cell alone gave (+1/0) shallow, about 0.028 eV from the conduction-band bottom by a hydrogen-like model.", "The level (+1/0) is shallow: no deeper state of its electron was found by a search that began in PBEsol, and a hydrogen-like model with a calculated band mass of 0.28 free-electron masses binds it by roughly 0.028 eV.", "At a charge of +1, it has 10 Si at 2.42 to 2.75 Å.", "From its element at 0 K, whatever else that would form, it costs 0.41 eV less.", "With the Fermi level less than 0.21 eV above the valence-band top its energy is below zero, so it would form until it had pushed the Fermi level back.", "The remaining notes are on the crystal's structure and ground state.", "At its size, the gap in r²SCAN is typically 20 to 40% too narrow, by our tests, and can be under half the real one."]}, "run_times": {"this_property": ["Our DFT code, r²SCAN single point (2 atoms, 6×6×6 k-mesh): 5 s on 4 vCPUs (Intel Xeon).", "Our DFT code, HSE06 single point with band energies (2 atoms, 7×7×7 k-mesh, bands at 3 k-points): 4 s on 16 vCPUs (Intel Xeon).", "Our DFT code, r²SCAN single point with band energies (2 atoms, 432 k-points, bands at 4 k-points): 5 s on 4 vCPUs (Intel Xeon).", "Our DFT code, r²SCAN DFPT Γ-point phonons, permittivity and Born charges with their ground state (2 atoms, 7×7×7 k-mesh, 12×12×12 k-mesh for the density and further k-points of its own for the field's response): 14 s on 4 vCPUs (Intel Xeon).", "pydefect, finite-size charge corrections, 6 runs: 2 to 3 s each on 4 vCPUs (AMD EPYC), summing to 15 s.", "Its runs, timed or not, include those on the perfect crystal, and any on an element, but not those behind its hull of competing phases."]}}